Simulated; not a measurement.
{"material": "K(110) on OsB₂(110) (ruthenium diboride structure)", "family": "metal films on borides", "design": {"metal": "K(110)", "substrate": "OsB2(110)"}, "interface": "K(110) on OsB₂(110) (ruthenium diboride structure)", "metal_structure": "bcc", "model": "A clean film on a clean face, at 0 K. It is strained to a common cell with at least six of its atoms to a layer, and never to a smaller one or a multiple of that, even where the two lattices match, so it usually meets the face at many different sites. The work of adhesion is the work to part them, or twice the metal's surface energy if that is less. The contact angle follows from it by the Young–Dupré equation.", "method": "r²SCAN+rVV10 with PAW at 450 eV, in the DFT code. The learned potential PET-MAD searched for the face's reconstruction and the film's placing, and DFT relaxed the lowest that it found, with the ceramic's lower half held and the film's outer layers rigid. There is no dipole correction. Each material's crystal and surface energy, and an insulator's band edges, were calculated once beforehand, and aren't among this design's timed runs.", "check_against_measurements": {"summary": "The work of adhesion was compared with published wetting, mostly read at second hand (Samsonov 1973, Passerone 2006 and 2007, and others). Nearly all is of liquid drops, whose works were divided by 0.78, the median ratio of the liquids' measured tensions to the calculated surface energies. On 18 pairs, changes were 1.21 J/m² off, against 1.36 for predicting none. All 18 were calculated to wet fully, though 13 were measured at over 90°, perhaps on oxidised faces. Each value is then twice the metal's surface energy, whatever the substrate. With one disputed pair, Cu on TiB₂, the method is no better than predicting no change. The height is unchecked. Those pairs are all on TiB₂, ZrB₂ and HfB₂, so the other borides are unchecked, as are films of Sb, Bi and compounds.", "properties": {"work of adhesion": {"bar": "missed, with an error in a change of 1.21 J/m² where at most 0.45 was allowed, and 55% of signs right where 80% were needed", "least_change_taken_as_resolved": "1.3 J/m²"}}}, "caution": "Some of these results are doubtful; see the notes after them.", "work_of_adhesion_J_per_m2": 0.26, "work_to_part_J_per_m2": 1.45, "work_to_part_before_sides_relax_J_per_m2": 1.5, "work_to_part_by_PET_MAD_J_per_m2": 0.99, "given_back_as_sides_relax_J_per_m2": {"film": 0.03, "ceramic": 0.02}, "contact_angle_degrees": 0, "metal_surface_energy_J_per_m2": 0.13, "ceramic_surface_energy_mean_of_both_faces_J_per_m2": 2.48, "first_layer_above_highest_ceramic_atom_angstrom": 2.53, "first_layer_to_nearest_ceramic_atom": {"K–B": {"least_angstrom": 2.86, "mean_angstrom": 3.06, "film_atoms": 7, "film_atoms_near_the_least": 6, "near_means_within_angstrom": 0.35}, "K–Os": {"least_angstrom": 3.18, "mean_angstrom": 3.36, "film_atoms": 7, "film_atoms_near_the_least": 6, "near_means_within_angstrom": 0.35}}, "in_the_top_angstrom_of_a_cell_of_the_bare_face": "4 B and 2 Os", "area_angstrom2": 134.0, "film_principal_strains": [0.024, -0.0595], "angle_as_laid_between_film_shortest_in_plane_bond_and_face_shortest_repeat_degrees": 21.1, "k_mesh": [3, 2, 1], "crystals": ["OsB₂ is indexed in Pmmn, with a = 2.871 Å, b = 4.674 Å, c = 4.071 Å, as DFT relaxed it. It started from the Crystallography Open Database's entry 1510804, which PET-MAD relaxed first."], "structure_relaxed_by_PET_MAD": {"cell_angstrom": [[-10.97, 4.071, 0.0], [0.0, -12.214, 0.0], [0.0, 0.0, 33.375]], "elements": ["B", "B", "B", "B", "B", "B", "B", "B", "B", "B", "B", "B", "Os", "Os", "Os", "Os", "Os", "Os", "Os", "Os", "Os", "Os", "Os", "Os", "B", "B", "B", "B", "B", "B", "B", "B", "B", "B", "B", "B", "B", "B", "B", "B", "B", "B", "B", "B", "B", "B", "B", "B", "Os", "Os", "Os", "Os", "Os", "Os", "Os", "Os", "Os", "Os", "Os", "Os", "B", "B", "B", "B", "B", "B", "B", "B", "B", "B", "B", "B", "B", "B", "B", "B", "B", "B", "B", "B", "B", "B", "B", "B", "Os", "Os", "Os", "Os", "Os", "Os", "Os", "Os", "Os", "Os", "Os", "Os", "B", "B", "B", "B", "B", "B", "B", "B", "B", "B", "B", "B", "B", "B", "B", "B", "B", "B", "B", "B", "B", "B", "B", "B", "Os", "Os", "Os", "Os", "Os", "Os", "Os", "Os", "Os", "Os", "Os", "Os", "B", "B", "B", "B", "B", "B", "B", "B", "B", "B", "B", "B", "K", "K", "K", "K", "K", "K", "K", "K", "K", "K", "K", "K", "K", "K", "K", "K", "K", "K", "K", "K", "K", "K", "K", "K", "K", "K", "K", "K"], "positions_angstrom": [[-1.711, -6.668, 5.5], [-7.196, -6.668, 5.5], [-1.711, -2.596, 5.5], [-7.196, -2.596, 5.5], [-1.711, -10.739, 5.5], [-7.196, 1.475, 5.5], [-4.453, -5.548, 5.5], [-9.938, -5.548, 5.5], [-4.453, -1.476, 5.5], [-9.938, -1.476, 5.5], [-4.453, -9.619, 5.5], [-9.938, 2.595, 5.5], [-2.544, -4.695, 5.966], [-8.029, -4.695, 5.966], [-2.544, -0.624, 5.966], [-8.029, -0.624, 5.966], [-2.544, -8.766, 5.966], [-8.029, -8.766, 5.966], [-5.286, -7.52, 5.967], [-10.771, -7.52, 5.967], [-5.286, -3.449, 5.967], [-10.771, -3.449, 5.967], [-5.286, 0.622, 5.967], [-10.771, 0.622, 5.967], [-0.574, -5.528, 6.246], [-6.059, -5.528, 6.246], [-0.574, -1.456, 6.246], [-6.059, -1.456, 6.246], [-0.574, -9.599, 6.246], [-6.059, -9.599, 6.246], [-3.316, -6.688, 6.247], [-8.802, -6.688, 6.247], [-3.316, -2.616, 6.247], [-8.802, -2.616, 6.247], [-3.316, -10.759, 6.247], [-8.802, 1.455, 6.247], [-0.205, -6.666, 7.864], [-5.69, -6.666, 7.864], [-0.205, -2.594, 7.864], [-5.69, -2.594, 7.864], [-0.205, -10.737, 7.864], [-5.69, 1.477, 7.864], [-2.948, -5.548, 7.864], [-8.433, -5.548, 7.864], [-2.948, -1.477, 7.864], [-8.433, -1.477, 7.864], [-2.948, -9.62, 7.864], [-8.433, 2.594, 7.864], [-0.978, -4.693, 8.377], [-6.463, -4.693, 8.377], [-0.978, -0.621, 8.377], [-6.463, -0.621, 8.377], [-0.978, -8.764, 8.377], [-6.463, -8.764, 8.377], [-3.72, -7.521, 8.376], [-9.205, -7.521, 8.376], [-3.72, -3.449, 8.376], [-9.205, -3.449, 8.376], [-3.72, 0.622, 8.376], [-9.205, 0.622, 8.376], [-4.494, -5.542, 8.829], [-9.979, -5.542, 8.829], [-4.494, -1.471, 8.829], [-9.979, -1.471, 8.829], [-4.494, -9.614, 8.829], [-9.979, 2.6, 8.829], [-1.752, -6.672, 8.829], [-7.237, -6.672, 8.829], [-1.752, -2.6, 8.829], [-7.237, -2.6, 8.829], [-1.752, -10.743, 8.829], [-7.237, 1.471, 8.829], [-4.167, -6.668, 10.338], [-9.651, -6.668, 10.336], [-4.168, -2.596, 10.335], [-9.654, -2.597, 10.338], [-4.166, 1.475, 10.334], [-9.653, 1.475, 10.333], [-1.423, -5.547, 10.337], [-6.906, -5.547, 10.336], [-1.425, -1.474, 10.334], [-6.91, -1.475, 10.336], [-1.422, -9.618, 10.335], [-6.909, -9.618, 10.333], [-4.948, -4.704, 10.8], [-10.435, -4.704, 10.796], [-4.949, -0.631, 10.798], [-10.434, -0.632, 10.8], [-4.949, -8.773, 10.792], [-10.435, 3.441, 10.794], [-2.204, -7.516, 10.797], [-7.686, -7.517, 10.797], [-2.209, -3.444, 10.792], [-7.692, -3.444, 10.793], [-2.206, 0.627, 10.798], [-7.695, 0.627, 10.791], [-2.977, -5.543, 11.283], [-8.46, -5.545, 11.276], [-2.981, -1.474, 11.282], [-8.466, -1.472, 11.285], [-2.977, -9.616, 11.275], [-8.464, 2.598, 11.275], [-0.236, -6.673, 11.299], [-5.719, -6.672, 11.299], [-0.236, -2.601, 11.282], [-5.721, -2.602, 11.29], [-0.236, -10.742, 11.29], [-5.722, 1.472, 11.278], [-2.591, -6.691, 12.873], [-8.071, -6.694, 12.87], [-2.606, -2.622, 12.874], [-8.087, -2.623, 12.875], [-2.596, -10.761, 12.879], [-8.09, 1.449, 12.871], [-5.338, -5.517, 12.891], [-10.823, -5.518, 12.885], [-5.338, -1.447, 12.881], [-10.825, -1.448, 12.89], [-5.338, -9.591, 12.869], [-10.822, 2.622, 12.866], [-3.365, -4.693, 13.205], [-8.85, -4.695, 13.19], [-3.376, -0.617, 13.207], [-8.858, -0.622, 13.21], [-3.375, -8.762, 13.188], [-8.861, -8.763, 13.192], [-0.635, -7.516, 13.236], [-6.113, -7.518, 13.234], [-0.639, -3.443, 13.208], [-6.12, -3.442, 13.218], [-0.632, -11.588, 13.218], [-6.126, 0.628, 13.198], [-1.469, -5.525, 13.643], [-6.95, -5.529, 13.653], [-1.461, -1.453, 13.578], [-6.956, -1.458, 13.603], [-1.458, -9.6, 13.644], [-6.941, -9.601, 13.603], [-4.192, -6.688, 13.627], [-9.677, -6.698, 13.608], [-4.203, -2.61, 13.659], [-9.683, -2.618, 13.649], [-4.206, 1.458, 13.631], [-9.692, 1.463, 13.65], [-7.871, -9.004, 16.349], [-12.426, -9.105, 16.372], [-10.833, -13.167, 16.122], [-10.065, -17.334, 16.174], [-5.847, -13.036, 16.194], [-15.968, -13.149, 16.126], [-14.28, -4.746, 16.36], [-7.147, -6.399, 20.264], [-11.835, -6.431, 20.326], [-10.171, -10.548, 20.311], [-8.583, -14.562, 20.124], [-16.467, -6.413, 20.322], [-14.886, -10.506, 20.293], [-13.318, -14.488, 20.207], [-8.62, -8.469, 24.126], [-13.321, -8.469, 24.126], [-11.754, -12.54, 24.126], [-10.187, -16.611, 24.126], [-7.052, -12.54, 24.126], [-16.455, -12.54, 24.126], [-14.888, -4.397, 24.126], [-7.052, -6.433, 27.875], [-11.754, -6.433, 27.875], [-10.187, -10.504, 27.875], [-8.62, -14.576, 27.875], [-16.455, -6.433, 27.875], [-14.888, -10.504, 27.875], [-13.321, -14.576, 27.875]]}, "structure_relaxed_by_DFT": {"cell_angstrom": [[-10.97, 4.071, 0.0], [0.0, -12.214, 0.0], [0.0, 0.0, 33.375]], "elements": ["B", "B", "B", "B", "B", "B", "B", "B", "B", "B", "B", "B", "Os", "Os", "Os", "Os", "Os", "Os", "Os", "Os", "Os", "Os", "Os", "Os", "B", "B", "B", "B", "B", "B", "B", "B", "B", "B", "B", "B", "B", "B", "B", "B", "B", "B", "B", "B", "B", "B", "B", "B", "Os", "Os", "Os", "Os", "Os", "Os", "Os", "Os", "Os", "Os", "Os", "Os", "B", "B", "B", "B", "B", "B", "B", "B", "B", "B", "B", "B", "B", "B", "B", "B", "B", "B", "B", "B", "B", "B", "B", "B", "Os", "Os", "Os", "Os", "Os", "Os", "Os", "Os", "Os", "Os", "Os", "Os", "B", "B", "B", "B", "B", "B", "B", "B", "B", "B", "B", "B", "B", "B", "B", "B", "B", "B", "B", "B", "B", "B", "B", "B", "Os", "Os", "Os", "Os", "Os", "Os", "Os", "Os", "Os", "Os", "Os", "Os", "B", "B", "B", "B", "B", "B", "B", "B", "B", "B", "B", "B", "K", "K", "K", "K", "K", "K", "K", "K", "K", "K", "K", "K", "K", "K", "K", "K", "K", "K", "K", "K", "K", "K", "K", "K", "K", "K", "K", "K"], "positions_angstrom": [[-1.711, -6.668, 5.5], [-7.196, -6.668, 5.5], [-1.711, -2.596, 5.5], [-7.196, -2.596, 5.5], [-1.711, -10.739, 5.5], [-7.196, 1.475, 5.5], [-4.453, -5.548, 5.5], [-9.938, -5.548, 5.5], [-4.453, -1.476, 5.5], [-9.938, -1.476, 5.5], [-4.453, -9.619, 5.5], [-9.938, 2.595, 5.5], [-2.544, -4.695, 5.966], [-8.029, -4.695, 5.966], [-2.544, -0.624, 5.966], [-8.029, -0.624, 5.966], [-2.544, -8.766, 5.966], [-8.029, -8.766, 5.966], [-5.286, -7.52, 5.967], [-10.771, -7.52, 5.967], [-5.286, -3.449, 5.967], [-10.771, -3.449, 5.967], [-5.286, 0.622, 5.967], [-10.771, 0.622, 5.967], [-0.574, -5.528, 6.246], [-6.059, -5.528, 6.246], [-0.574, -1.456, 6.246], [-6.059, -1.456, 6.246], [-0.574, -9.599, 6.246], [-6.059, -9.599, 6.246], [-3.316, -6.688, 6.247], [-8.802, -6.688, 6.247], [-3.316, -2.616, 6.247], [-8.802, -2.616, 6.247], [-3.316, -10.759, 6.247], [-8.802, 1.455, 6.247], [-0.205, -6.666, 7.864], [-5.69, -6.666, 7.864], [-0.205, -2.594, 7.864], [-5.69, -2.594, 7.864], [-0.205, -10.737, 7.864], [-5.69, 1.477, 7.864], [-2.948, -5.548, 7.864], [-8.433, -5.548, 7.864], [-2.948, -1.477, 7.864], [-8.433, -1.477, 7.864], [-2.948, -9.62, 7.864], [-8.433, 2.594, 7.864], [-0.978, -4.693, 8.377], [-6.463, -4.693, 8.377], [-0.978, -0.621, 8.377], [-6.463, -0.621, 8.377], [-0.978, -8.764, 8.377], [-6.463, -8.764, 8.377], [-3.72, -7.521, 8.376], [-9.205, -7.521, 8.376], [-3.72, -3.449, 8.376], [-9.205, -3.449, 8.376], [-3.72, 0.622, 8.376], [-9.205, 0.622, 8.376], [-4.494, -5.542, 8.829], [-9.979, -5.542, 8.829], [-4.494, -1.471, 8.829], [-9.979, -1.471, 8.829], [-4.494, -9.614, 8.829], [-9.979, 2.6, 8.829], [-1.752, -6.672, 8.829], [-7.237, -6.672, 8.829], [-1.752, -2.6, 8.829], [-7.237, -2.6, 8.829], [-1.752, -10.743, 8.829], [-7.237, 1.471, 8.829], [-4.163, -6.666, 10.331], [-9.647, -6.666, 10.33], [-4.166, -2.594, 10.329], [-9.65, -2.594, 10.33], [-4.162, 1.478, 10.326], [-9.65, 1.478, 10.327], [-1.419, -5.556, 10.328], [-6.902, -5.556, 10.328], [-1.422, -1.485, 10.328], [-6.905, -1.484, 10.328], [-1.418, -9.627, 10.327], [-6.906, -9.627, 10.327], [-4.947, -4.694, 10.786], [-10.433, -4.694, 10.786], [-4.947, -0.62, 10.782], [-10.432, -0.621, 10.784], [-4.951, -8.764, 10.777], [-10.435, 3.452, 10.777], [-2.2, -7.531, 10.777], [-7.683, -7.531, 10.782], [-2.209, -3.458, 10.776], [-7.69, -3.459, 10.774], [-2.201, 0.613, 10.784], [-7.694, 0.615, 10.776], [-2.974, -5.553, 11.286], [-8.458, -5.555, 11.282], [-2.979, -1.482, 11.29], [-8.462, -1.481, 11.286], [-2.974, -9.626, 11.28], [-8.462, 2.589, 11.286], [-0.231, -6.669, 11.296], [-5.716, -6.669, 11.297], [-0.233, -2.599, 11.283], [-5.717, -2.598, 11.291], [-0.232, -10.738, 11.291], [-5.718, 1.474, 11.28], [-2.622, -6.691, 12.873], [-8.098, -6.693, 12.876], [-2.64, -2.623, 12.885], [-8.118, -2.622, 12.876], [-2.619, -10.759, 12.886], [-8.118, 1.454, 12.887], [-5.362, -5.523, 12.887], [-10.845, -5.522, 12.889], [-5.366, -1.456, 12.877], [-10.852, -1.455, 12.882], [-5.357, -9.599, 12.876], [-10.846, 2.614, 12.874], [-3.384, -4.703, 13.196], [-8.861, -4.706, 13.182], [-3.396, -0.628, 13.21], [-8.877, -0.629, 13.198], [-3.387, -8.774, 13.171], [-8.884, -8.774, 13.191], [-0.65, -7.505, 13.225], [-6.126, -7.51, 13.226], [-0.656, -3.434, 13.194], [-6.138, -3.431, 13.208], [-0.645, -11.578, 13.21], [-6.141, 0.639, 13.187], [-1.488, -5.554, 13.664], [-6.967, -5.555, 13.674], [-1.482, -1.48, 13.598], [-6.979, -1.481, 13.631], [-1.473, -9.621, 13.685], [-6.952, -9.622, 13.638], [-4.21, -6.665, 13.667], [-9.691, -6.672, 13.649], [-4.222, -2.586, 13.699], [-9.7, -2.591, 13.676], [-4.217, 1.475, 13.669], [-9.71, 1.482, 13.693], [-7.952, -8.858, 16.382], [-12.32, -8.953, 16.37], [-10.763, -13.06, 16.119], [-10.318, -17.175, 16.143], [-5.58, -13.019, 16.134], [-16.143, -13.088, 16.122], [-14.529, -4.713, 16.348], [-7.07, -6.434, 20.336], [-11.789, -6.418, 20.361], [-10.126, -10.501, 20.387], [-8.528, -14.578, 20.197], [-16.442, -6.438, 20.334], [-14.792, -10.499, 20.322], [-13.275, -14.54, 20.241], [-8.618, -8.468, 24.147], [-13.32, -8.468, 24.147], [-11.752, -12.539, 24.147], [-10.185, -16.61, 24.147], [-7.051, -12.539, 24.147], [-16.454, -12.539, 24.147], [-14.887, -4.396, 24.147], [-7.051, -6.432, 27.896], [-11.752, -6.432, 27.896], [-10.185, -10.503, 27.896], [-8.618, -14.574, 27.896], [-16.454, -6.432, 27.896], [-14.887, -10.503, 27.896], [-13.32, -14.574, 27.896]]}, "work_of_adhesion_is_capped": "The calculated work to part is larger than the metal's own work of cohesion, so the work of adhesion is the latter. The work to part is the interface's, and a margin of under about 0.1 J/m² doesn't settle which would break first.", "notes_on_the_results": {"warnings": ["The first layer's atoms have moved sideways against one another by 0.5 Å in rms, so that layer has turned or rearranged under the rest of the film, and the results are for that structure. In PET-MAD this placing takes 0.99 J/m² to part, against a median of 0.98 for all 16."]}, "run_times": ["search of a film's placings with PET-MAD (172 atoms): 121 s on 16 vCPUs (AMD EPYC).", "r²SCAN+rVV10 relaxation of a slab, 5 runs (28 to 172 atoms): 31 to 968 s each on 16 vCPUs (Intel Xeon)."]}